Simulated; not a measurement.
{"formula": "V5Mo6Mn", "space_group": "Immm", "property": "relaxed structure and formation energy", "method": {"name": "r²SCAN", "program": "dft", "known_error": "On magnetic metals in our tests, it missed measured formation enthalpies by 0.08 eV per atom and volumes by 2% on average. Its competing phases and elements may have used any of our builds. Put on one zero, their energies agreed within 0.13 meV per atom in nine of ten, but about one magnetic run in fifty ended in another state."}, "notes": ["A learned potential took the relaxation's first steps, and DFT finished it. No distortion of lower symmetry was looked for, except any that an order of spins or orbitals brings, so the crystal may be unstable against one.", "The hull is built from a list of measured and predicted phases of these elements, in the same method. Most of those were relaxed by a learned potential and then loosely by DFT, which in a few left the potential's cell as it was.", "In our tests the cohesive energies of 22 transition metals missed by 0.4 eV per atom on average, and a compound carries its elements' errors in proportion.", "The states at the Fermi level are averaged over about 0.1 eV.", "A label such as V1 counts that element's sites, in the structure's order.", "The formation energy is relative to bcc V, bcc Mo and antiferromagnetic δ-Mn (lower in r²SCAN than its usual form).", "Our list of phases has no other structure of this formula, so none was compared.", "r²SCAN can give a metal moments that are too large, or that the real one lacks, and can choose the wrong order."], "caution": "Some of these results are doubtful; see the notes after them.", "values": {"formation_energy_eV_per_atom": -0.077, "energy_above_hull_meV_per_atom": 74, "cohesive_energy_eV_per_atom": 5.11, "band_gap_eV": 0.0, "states_at_fermi_level_per_eV_per_atom": 0.55, "unenhanced_sommerfeld_coefficient_mJ_per_K2_per_mol_of_atoms": 1.3, "density_g_per_cm3": 8.68, "volume_Å3_per_atom": 14.11, "magnetic_order": "ferromagnetic", "kind_of_order_is_decided_in_this_method": false, "net_moment_μB_per_formula_unit": 0.44, "dimensions_of_bonding": 3, "is_polar": false, "nearest_neighbours_Å": {"Mo–Mn": 2.62, "V–Mo": 2.62}, "neighbours": {"V1": "8 Mo (4 at 2.63 and 4 at 2.64 Å), 2 Mn at 3.04 Å and 4 V at 3.04 Å", "V2": "8 Mo (2 at 2.62, 4 at 2.63 and 2 at 2.66 Å), 2 Mn at 3.04 Å and 4 V (2 at 3.04 and 2 at 3.05 Å)", "V3": "8 Mo (6 at 2.64 and 2 at 2.65 Å) and 6 V (4 at 3.04 and 2 at 3.05 Å)", "Mo1": "6 V (2 at 2.62 and 4 at 2.64 Å), 2 Mn at 2.63 Å and 6 Mo (1 at 3.02, 4 at 3.03 and 1 at 3.07 Å)", "Mo2": "1 Mn at 2.62 Å, 7 V at 2.63 to 2.66 Å and 6 Mo (3 at 3.03, 1 at 3.06 and 2 at 3.07 Å)", "Mn": "8 Mo (4 at 2.62 and 4 at 2.63 Å) and 6 V at 3.04 Å"}, "lowest_mixture_of_other_formulas": [{"formula": "V2Mo3", "space_group": "R-3m", "share_of_atoms": 0.833, "formation_energy_eV_per_atom": -0.137, "structure_is_from": "Alexandria"}, {"formula": "VMn", "space_group": "Pm-3m", "share_of_atoms": 0.167, "formation_energy_eV_per_atom": -0.224, "structure_is_from": "the Materials Project"}], "energy_above_that_mixture_meV_per_atom": 74}, "structure": {"cell": {"a": 4.307, "b": 6.087, "c": 12.916}, "sites": [["V", "2a", 0, 0, 0], ["V", "4i", 0, 0, 0.3343], ["V", "4j", 0.5, 0, 0.1667], ["Mo", "4h", 0, 0.2482, 0.5], ["Mo", "8l", 0, 0.251, 0.1654], ["Mn", "2d", 0.5, 0, 0.5]], "relaxed_in": "r²SCAN", "before_relaxation": {"source": "a calculated one from the Alexandria database", "space_group": "Immm", "cell": {"a": 4.321, "b": 6.112, "c": 13.013}, "sites": [["V", "2a", 0, 0, 0], ["V", "4i", 0, 0, 0.3341], ["V", "4j", 0.5, 0, 0.1665], ["Mo", "4h", 0, 0.2481, 0.5], ["Mo", "8l", 0, 0.2513, 0.1652], ["Mn", "2d", 0.5, 0, 0.5]]}}, "notes_on_the_results": {"notes": ["The magnetic order is undecided, since the lowest states are too close to rank with confidence."]}, "run_times": {"relaxation_and_ground_state": ["The learned potential PET-OMat, first guess at the structure, which DFT may not use (12 atoms): 9 s on 4 vCPUs (Intel Xeon).", "r²SCAN single point, 5 runs (12 atoms): from 16 s (192 k-points, light settings) to 45 s (240 k-points, spin-polarised, light settings) on 4 vCPUs (Intel Xeon), summing to 2.5 min.", "r²SCAN single point, 12 runs: from 10 s (12 atoms, 576 k-points) to 2.4 min (24 atoms, 288 k-points, spin-polarised) on 16 vCPUs, summing to 7.9 min.", "r²SCAN relaxation, 9 runs: from 10 s (12 atoms, 240 k-points, 5 steps) to 8.2 min (24 atoms, 288 k-points, spin-polarised, 9 steps) on 16 vCPUs, summing to 21 min.", "r²SCAN single point, 4 runs (spin-polarised, light settings): from 22 s (12 atoms, 240 k-points) to 1.7 min (24 atoms, 120 k-points) on 16 vCPUs (AMD EPYC), summing to 4.0 min.", "r²SCAN single point (12 atoms, 200 k-points, spin-polarised, light settings): 77 s on 4 vCPUs (Intel Xeon).", "r²SCAN relaxation, 2 runs (24 atoms, 288 k-points, spin-polarised, 9 steps): 14 to 16 min each on 16 vCPUs (AMD EPYC).", "r²SCAN single point with band energies (12 atoms, 576 k-points, bands at 220 k-points, spin-polarised): 36 s on 16 vCPUs (Intel Xeon).", "Together these used 17 vCPU-hours."]}}